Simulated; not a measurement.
{"formula": "LaTiRh2Al", "space_group": "I-4m2", "property": "electric field gradients and quadrupole couplings", "method": {"name": "r²SCAN", "program": "dft", "known_error": "In our tests on 74 crystals, 83 quadrupole couplings of various elements lay typically 10% from the measured ones, and within 25% four times in five, though small ones can be far off."}, "notes": ["The gradients are for atoms at rest. Vzz is the tensor's principal value of largest size. A coupling is the size of eQVzz/h, for the isotope's tabulated quadrupole moment Q (Stone, IAEA, INDC(NDS)-0833, 2021)."], "caution": "Some of these results are doubtful; see the notes after them.", "values": {"sites": {"La": {"Vzz_1e21_V_per_m2": 4.61, "asymmetry": 0.0, "isotope": "139La", "quadrupole_coupling_size_MHz": 22.9, "highest_NQR_line_MHz": 4.92}, "Ti": {"Vzz_1e21_V_per_m2": 2.34, "asymmetry": 0.0, "isotope": "49Ti", "quadrupole_coupling_size_MHz": 14.0, "highest_NQR_line_MHz": 2.99}, "Rh": {"Vzz_1e21_V_per_m2": 11.5, "asymmetry": 0.54}, "Al": {"Vzz_1e21_V_per_m2": 0.1, "asymmetry": 0.0, "Vzz_axis": "along c", "isotope": "27Al", "quadrupole_coupling_size_MHz": 0.338, "highest_NQR_line_MHz": 0.101}}}, "structure": {"cell": {"a": 4.095, "c": 11.487}, "sites": [["La", "2a", 0, 0, 0], ["Ti", "2c", 0, 0.5, 0.25], ["Rh", "4e", 0, 0, 0.3799], ["Al", "2d", 0, 0.5, 0.75]], "relaxed_in": "r²SCAN", "starting_structure": "a calculated one from the Alexandria database"}, "ground_state": {"method": "r²SCAN", "program": "dft", "energy_above_hull_meV_per_atom": 60, "magnetic_order": "none"}, "notes_on_the_results": {"notes": ["By Löwdin's projections, Al's p orbital along the axis of Vzz holds 0.77 electrons, and the two across it 0.78 each on average. These counts move charge from anions to cations, so they compare only between sites with like neighbours, and to about 0.03 electron. In our tests an imbalance of under 0.2 electron followed the gradient poorly.", "At La, Ti and Rh, a coarser mesh of k-points may change the gradient by up to a quarter, or by 0.04 × 10²¹ V/m² where it is small."]}, "run_times": {"this_property": ["r²SCAN single point with electric field gradients, 2 runs (5 atoms): 32 s (1,944 k-points) and 57 s (4,000 k-points) on 4 vCPUs (AMD EPYC).", "r²SCAN single point (5 atoms, 864 k-points): 17 s on 4 vCPUs (AMD EPYC).", "Together these used 7.1 vCPU-minutes."]}}